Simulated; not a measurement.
{"formula": "Ag2Zn2F7", "space_group": "P-1", "property": "refractive index and optical absorption", "method": {"name": "r²SCAN by independent particles, moved to HSE06's gap, without excitons, local fields, phonons or spin–orbit coupling", "program": "dft", "known_error": "We have no test on magnets, and in our tests on 54 other crystals with direct gaps over 1.2 eV, it missed the refractive index measured below the gap by 3% on average."}, "notes": ["The onsets share the error of HSE06's gap. We have no test on such magnets, and in our tests on 44 magnetic insulators of 3d metals HSE06 missed the measured gap by 0.7 eV on average.", "Coordinates of k are in the reciprocal axes of the conventional cell.", "The remaining notes are on the crystal's structure and ground state.", "r²SCAN can choose the wrong magnetic order, or give one to a crystal that really has none."], "caution": "Some of these results are doubtful; see the notes after them.", "structure": {"cell": {"a": 5.279, "b": 5.367, "c": 5.688, "alpha": 80.65, "beta": 82.02, "gamma": 81.41}, "sites": [["Ag", "2i", 0.2729, 0.28, 0.5235], ["Zn", "2i", 0.2341, 0.6847, 0.9605], ["F", "1a", 0, 0, 0], ["F", "2i", 0.008, 0.5302, 0.7661], ["F", "2i", 0.437, 0.9112, 0.7183], ["F", "2i", 0.4782, 0.5898, 0.2005]], "relaxed_in": "r²SCAN", "starting_structure": "a calculated one from the Alexandria database"}, "values": {"refractive_index_at_long_wavelengths": 2.21, "electronic_permittivity": 4.88, "refractive_index_at_589_nm": 1.47, "refractive_index_at_589_nm_by_polarisation": {"at 26° from b": 1.1, "at 20° from a": 1.55, "nearly perpendicular to the ab plane": 1.71}, "birefringence_at_long_wavelengths": 1.369, "birefringence_at_589_nm": 0.61, "abbe_number": null, "onset_of_direct_absorption_at_1_per_μm_eV": 0.9, "onset_above_band_gap_eV": 0.07, "onset_of_direct_absorption_at_10_per_μm_eV": 0.94, "direct_absorption_at_589_nm_per_μm": 2.7, "efficiency_of_an_ideal_solar_cell_0.5_μm_thick_by_direct_absorption_percent": 22.5}, "ground_state": {"method": "r²SCAN", "program": "dft", "energy_above_hull_meV_per_atom": 82, "magnetic_order": "ferromagnetic", "kind_of_order_is_decided_in_this_method": false}, "notes_on_the_results": {"notes": ["Every transition is moved up by 0.56 eV, which makes the least direct gap 0.90 eV, as in HSE06. The band gap in HSE06 is 0.83 eV, and without phonons nothing is absorbed between the two.", "The transition across r²SCAN's least direct gap, at the zone-boundary point k = (0, 0.5, 0), is weak: its Kane energy 2|p|²/m is 0.06 eV, as a mean over polarisations. No transition at that point up to 3.0 eV higher has a mean Kane energy of 1 eV. But absorption is strong just above that gap, so the transition across the least direct gap doesn't describe the edge.", "The polarisations' onsets lie close together: their spread, from where one reaches 1 per μm to where all do, is 0.07 eV.", "Up to 8 eV, the mean ε₂, smoothed by 0.1 eV, has 5 peaks, of which the lowest in energy and the most prominent are 10 at 1.0 eV, 0.78 at 2.4 eV, 0.82 at 3.2 eV and 0.89 at 4.4 eV.", "Light of 589 nm lies above the direct gap, so the index there is the real part of a complex one, which we haven't tested and which can change fast with the wavelength. The mean index rises by 0.0662 from 656 to 486 nm, for an Abbe number of 7.1, which doesn't count, since the crystal absorbs at or near those wavelengths.", "Sunlight (AM1.5G) offers 52.7 mA/cm² above the band gap of 0.83 eV, of which a film 500 nm thick on a mirror, with no reflection at its front, absorbs 44.8 by direct transitions. With only the radiative loss of a perfect absorber with that gap, a film's efficiency would be 22.5%. That is as uncertain as the absorption near the edge.", "The shift exceeds the gap that it corrects, so the strength of the absorption near the edge is uncertain. Where that absorption is strong, the index is uncertain too, even at long wavelengths. In a magnet one shift for all transitions is crude, and those within an ion's own shell, which colour many such crystals, are missing.", "The remaining notes are on the crystal's structure and ground state.", "The crystal's relaxation began in space group C2/m with 11 atoms in the primitive cell, and didn't keep that symmetry.", "Another structure of this formula, one from Alexandria in space group Fd-3m, lies 71 meV per atom below the crystal.", "The magnetic order is undecided, since the lowest states are too close to rank with confidence.", "The gap depends on the order: in r²SCAN and on the same k-points, another state, with opposed spins and no net moment, has a gap that is 0.17 eV wider.", "Without a U, the gap in r²SCAN of a compound with moments on an open d shell can be several times too narrow."]}, "run_times": {"this_property": ["HSE06 single point with band energies, 3 runs (11 atoms, 48 k-points, spin-polarised): from 35 s (bands at 8 k-points) to 56 s (bands at 14 k-points) on 16 vCPUs (Intel Xeon), summing to 2.1 min.", "PBEsol+U single point, 2 runs (11 atoms, 3×3×3 k-mesh, spin-polarised): 5 s each on 4 vCPUs (AMD EPYC).", "PBEsol+U search for the lowest filling of the orbitals (11 atoms, 3×3×3 k-mesh, spin-polarised, light settings): 22 s on 4 vCPUs (AMD EPYC).", "r²SCAN single point with independent-particle optics (11 atoms, 280 k-points, 140-point k-mesh for the optics, 90 bands, k·p interpolation between the k-points, spin-polarised): 40 s on 16 vCPUs (Intel Xeon).", "r²SCAN single point with independent-particle optics (11 atoms, 280 k-points, 1 k-point for the optics, 14 empty bands, spin-polarised): 21 s on 16 vCPUs (AMD EPYC).", "Together these used 53 vCPU-minutes."]}}